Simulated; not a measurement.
{"formula": "NbS", "space_group": "Cm", "property": "orbital make-up of the electronic states", "method": {"name": "r²SCAN, with Löwdin's projections of the states", "program": "our DFT code", "known_error": "In our tests on 61 crystals, our DFT code and VASP agreed within 0.05 eV on a centre and 1 point on a share nine times in ten, but another choice of orbitals often changes a share by 10 to 60% of itself, and typically moves a centre by 0.1 eV, or by 0.3 for an early metal's d and 0.7 for a metal's p."}, "notes": ["Our DFT code projects the states on free atoms' orbitals, made orthogonal by Löwdin's method, and our own script averages over energy, so counts and shares are approximate.", "A shell's centre is the mean energy of the middle 80% of its filled states, over all its element's atoms, and its marks are the means around their 10% and 90% points. Its count includes its share of the bonds, so a formally empty shell has one too.", "Energies are from the Fermi level, and states are counted down to −17 eV. A shell may have gaps between its marks, so its centre is a mean and needn't be a level. Weight in a distant band can pull a mark far out, and the centre too.", "Densities of states are of both spins, and are converged to about 5%, except beside narrow peaks and in dips. Those at the Fermi level are averaged over about 0.1 eV, so beside a steep edge they take in its tail.", "The rest of the states lies in shells that aren't named, such as most elements' outer s, or in no orbital, as between the atoms. Most metals' empty p shells aren't projected on, so their neighbours' counts and shares take in part of that weight."], "structure": {"cell": {"a": 8.633, "b": 3.26, "c": 4.904, "beta": 104.12}, "sites": [["Nb", "2a", 0, 0, 0], ["Nb", "2a", 0.3593, 0, 0.4496], ["S", "2a", 0.0802, 0, 0.5444], ["S", "2a", 0.7318, 0, 0.0793]], "relaxed_in": "r²SCAN", "starting_structure": "a calculated one from the Alexandria database"}, "values": {"filled_shells": {"Nb 4d": {"electrons_per_atom": 4.3, "centre_eV": -2.78, "lower_mark_eV": -8.5, "upper_mark_eV": -0.5}, "S 3p": {"electrons_per_atom": 4.3, "centre_eV": -5.13, "lower_mark_eV": -7.0, "upper_mark_eV": -3.0}}, "states_at_the_fermi_level_per_eV_per_atom": 0.18, "mean_states_per_eV_per_atom_in_ranges_from_the_fermi_level": {"−1.5 to 0 eV": 0.72, "−0.3 to 0 eV": 0.29, "0 to 0.3 eV": 0.29, "0 to 1.5 eV": 0.43}, "shares_at_the_fermi_level_percent": {"Nb 4d": 87, "S 3p": 7, "the rest": 6}, "states_at_the_fermi_level_per_eV_per_atom_of_its_element": {"Nb 4d": 0.31, "S 3p": 0.025}}, "ground_state": {"method": "r²SCAN", "program": "our DFT code", "energy_above_hull_meV_per_atom": 92, "magnetic_order": "none"}, "notes_on_the_results": {"notes": ["Within 1.5 eV of the Fermi level the density of states, per eV and atom and averaged over about 0.1 eV, is highest (1.08) at −1.30 eV. It stays above half of that from −1.53 to −0.28 eV, which reaches beyond those 1.5 eV. Within 1.5 eV of the Fermi level it is lowest (0.16) at −0.05 eV.", "The remaining notes are on the crystal's structure and ground state.", "Another structure of this formula, a measured one (COD 1539266) in space group P6_3/mmc, lies 13 meV per atom below the crystal."]}, "run_times": {"this_property": ["Our DFT code, r²SCAN single point with density of states (4 atoms, 1,152 k-points, 6,776-point k-mesh for the density of states): 26 s on 16 vCPUs (AMD EPYC)."]}}